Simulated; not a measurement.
{"formula": "AgNbO3", "space_group": "Pbcm", "property": "relaxed structure and ground state", "method": {"name": "AM05", "program": "VASP 6.6.1", "in_general": "The crystal is relaxed with density functional theory in VASP, a plane-wave PAW code, using AM05, a GGA functional, with spin. DFT starts from a learned potential's guess (PET-MAD or PET-OMat) where that lies near the starting structure, and from the starting structure too where the guess goes far. A few collinear magnetic orders are tried wherever a moment survives, and the relaxation keeps the starting symmetry unless such an order lowers it. All this is at 0 K, for perfectly ordered crystals, without zero-point energy, spin–orbit coupling, a Hubbard U or long-range dispersion forces. VASP gives the energies, forces and stresses, and our own optimiser moves the atoms and the cell, with the stress corrected for the finite cutoff."}, "values": {"volume_Å3_per_atom": 12.08, "density_g_per_cm3": 6.84, "band_gap_eV": 1.68, "least_direct_gap_eV": 1.72, "magnetic_order": "none"}, "structure": {"cell": {"a": 5.543, "b": 5.622, "c": 15.508}, "sites": [["Ag", "4c", 0.2406, 0.25, 0], ["Ag", "4d", 0.2348, 0.2185, 0.25], ["Nb", "8e", 0.2572, 0.7181, 0.125], ["O", "4c", 0.8141, 0.25, 0], ["O", "4d", 0.3096, 0.7749, 0.25], ["O", "8e", 0.0457, 0.038, 0.641], ["O", "8e", 0.4567, 0.0447, 0.1088]], "relaxed_in": "AM05", "starting_structure": "a measured one from the Crystallography Open Database", "before_relaxation": {"space_group": "Pbcm", "cell": {"a": 5.546, "b": 5.603, "c": 15.636}, "sites": [["Ag", "4c", 0.2445, 0.25, 0], ["Ag", "4d", 0.2423, 0.2274, 0.25], ["Nb", "8e", 0.2548, 0.7234, 0.125], ["O", "4c", 0.8043, 0.25, 0], ["O", "4d", 0.3022, 0.7664, 0.25], ["O", "8e", 0.0334, 0.0273, 0.6387], ["O", "8e", 0.4662, 0.0364, 0.1113]]}}, "measured": ["Measured at 292 K: a = 5.546 Å, b = 5.603 Å and c = 15.636 Å (Fábry et al., Acta Crystallographica C, 2000; COD 1100916). The relaxed volume is 0.5% smaller. In the measured cell, the relaxed fractional coordinates put every atom within 0.10 Å of its measured place."], "notes_on_the_results": {"notes": ["Relaxed AgNbO₃: space group Pbcm, 40 atoms in the primitive cell, 12.08 Å³ per atom, 6.84 g/cm³", "Neighbours: Ag1 has 9 O (3 at 2.36 to 2.37 and 6 at 2.72 to 2.90 Å) [3 more O at 3.15 to 3.18 Å]. Ag2 has 8 O at 2.41 to 2.71 Å [1 more O at 3.03 Å]. Nb has 6 O at 1.87 to 2.18 Å [NbO₆ octahedron, uneven bonds, angles 83 to 98°]. O1 has 2 Nb at 1.99 Å (157° apart) and 3 Ag (1 at 2.36 and 2 at 2.83 Å). O2 has 2 Nb at 1.99 Å (155° apart) and 2 Ag at 2.53 and 2.55 Å. O3 and O4 have 2 Nb (1 at 1.87 to 1.88 and 1 at 2.16 to 2.18 Å) and 3 Ag (1 at 2.37 to 2.41 and 2 at 2.70 to 2.90 Å). The shortest Ag–Nb distance is 3.27 Å, Ag–Ag 3.83 Å and Nb–Nb 3.88 Å.", "Elemental O couldn't be calculated in AM05, so there is no formation energy.", "Magnetism: no moments survive from a start with parallel spins.", "Band gap (AM05): 1.68 eV, indirect, from a point near k = (0.45, 0.15, 0) to a point near k = (0.5, 0.48, 0). The least direct gap is 1.72 eV, at a point near k = (0.5, 0.46, 0). Here k is in the reciprocal axes of the conventional cell."]}, "run_times": {"this_calculation": ["The learned potential PET-MAD, first guess at the structure, which DFT may not use (40 atoms): 9 s on 4 vCPUs (AMD EPYC).", "VASP, AM05 single point, 2 runs (40 atoms): 9.9 min (12 k-points, spin-polarised, light settings) and 26 min (50 k-points) on 32 vCPUs (AMD EPYC).", "The learned potential PET-OMat, finite-difference Hessian to precondition DFT's relaxation (40 atoms): 12 s on 4 vCPUs (AMD EPYC).", "VASP, AM05 relaxation (40 atoms, 12 k-points, 5 steps): 5.8 h on 32 vCPUs (AMD EPYC).", "VASP, AM05 single point with band energies (40 atoms, 18 k-points, bands at 129 k-points): 33 min on 32 vCPUs (AMD EPYC).", "Together these used 223 vCPU-hours."]}}